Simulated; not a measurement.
{"film": "Ir", "face": "Ir(100)", "precursor": "Ir(EtCp)(cod)", "co_reactants": ["O2"], "abbreviations": {"EtCpH": "1-ethylcyclopentadiene, C7H10", "EtCp": "ethylcyclopentadienyl, C7H9", "cod": "1,5-cyclooctadiene, C8H12"}, "about": "A calculated cycle of thermal atomic layer deposition (ALD), in growth on one face of the film itself, so it says nothing of nucleation on another material. Its values are calculated, and use a measurement only where they say so. The precursor and the process may never have been tried, and volatility wasn't calculated. * marks an adsorbed species, (g) a gas and (s) a solid. Formulas show which atoms are joined, and no multiple bonds.", "caveat": "In rev-vdW-DF2's tests of this slab with Cl, CO and an adatom, a finer k-mesh than the energies' moved an energy of adsorption by up to 0.009 eV (0.5%), a wider cell (where the site was the same) by 0.02 eV (0.9%), and more held layers by 0.06 eV (3.3%), where the percentages are of those energies' mean size. This face is as it was cut. A real clean Ir(100) takes on a denser, nearly hexagonal top layer, which many adsorbates undo, and which wasn't calculated.", "series": ["Thermal ALD on Ir(100) with O2, in which the metal's precursor changes", "Thermal ALD on Ir(100) from Ir(EtCp)(cod), in which the co-reactant changes", "Thermal ALD from Ir(EtCp)(cod) and O2, in which the film or its face changes"], "conditions": "Ir(EtCp)(cod) at 10 Pa for 2 s, then O2 at 100 Pa for 10 s, each followed by 5 s in vacuum.", "method": {"slab": "The slab was cut from the crystal at rev-vdW-DF2's lattice (a = 3.859 Å), and is 7.7 Å thick, with its lowest 60% of atoms held. In rev-vdW-DF2 its surface energy is 22% above that of the lowest face that was tried, (111).", "dft": "Plane-wave PAW DFT in our DFT code. Each adsorbed fragment and each step was calculated alone on a slab about 11 to 14 Å wide. Learned potentials proposed poses and paths, and rev-vdW-DF2 gave the structures and the adsorbates' harmonic vibrations. r²SCAN+rVV10, optB88-vdW and RPBE are single points on those. optB88-vdW is close kin to rev-vdW-DF2, so their agreement shows little. RPBE has no dispersion, and can leave a molecule unbound on those structures, which acts as a false barrier to its landing, so its kinetics means little for bulky precursors.", "network": "The steps were listed by rule: the loss of each ligand, the scissions of small fragments, chosen transfers of H and of ligands, and the ways to volatile products. A step outside that list may be faster. A metal complex or silane that any of our cycles doses is taken only in the pose in which it lands, even where a step makes it on the face. Some have a form that is lower by 0.2 to about 2 eV, so such a step can be far too slow. A larger ligand breaks down only by the one or two routes that a rough search with the learned potential PET-MAD found easiest, and takes H in one order. That choice matters: for one Ru precursor, adding other cycles' carbon fragments cut the growth 7 to 600 times, and the precursor's own deposition thousands of times.", "rates": "Harmonic transition-state theory, on the adsorbates' own modes less a saddle's lowest, with those under 50 cm⁻¹ raised to that, and ideal gases with their full entropy. There's no tunnelling, and equivalent paths count once. Diffusion and a molecule's landing in its adsorbed state are assumed to have no barrier. An atom joins or leaves a solid, with no barrier, as a bare adatom. On a flat face a lone one usually lies well above the solid, so the last ligand may leave more easily at a real step or island. A metal atom can also do so with one of the face's O, as at a kink, and in a further run with one halogen. Either can give etching, which may or may not be real. Where DFT's layers of a compound film's own elements, or of Al or Zn, gather into islands, atoms also pass straight between those and the solids, which can speed etching as well as growth, though a step's values are a lone adatom's. Other atoms first have to leave theirs.", "simulation": "Our own mean-field rate equations, with 15 sites a nm² and nothing fitted to measurements, ran from the clean face for up to 100 cycles. Residues can go on building up for thousands, so even a growth that isn't marked as still changing may later fall, or stop. By-products never return, one with a metal, Si or B but no C or H leaves no faster than its vapour pressure in that functional allows (where it isn't also a reactant, and the calculated solids and 100 Pa of O2 can make it up; RPBE's is often many powers of ten above the others', and can give false etching), and the face keeps its structure. In a cycle, residues stay on top and block the face, and a solid that their chemical potentials favour is only noted. The precursor was also run by itself, on the steps that all its cycles on this face share, and once more with its metal's carbides, nitrides, oxides and phosphides free to grow and one atomic layer of the film within reach. Any carbon of its own can also become graphite, with no barrier, in a third such run, and in no other. In those three its own O, and its N except on a nitride, are crowded as its other fragments are. No other solid has a surface of its own, so the model can miss the growth of an oxide that ends a real window. The cycles ended sooner only where they repeated exactly, or were very slow to integrate. Any others are marked as still changing if their deposit varied by over 5% plus 0.005 atoms a nm² in the last 30, unless they swing. A swing's mean can depend on the time steps. Bare foreign adatoms that are under 1e-20 a site name no solid, unless the face also holds islands of them, or bare carbon chains.", "crowding": "A fragment's binding weakens as in DFT's layers of it, or of one with the same two or more atoms other than H, and steeply beyond the densest, which a small cell can make too sharp for a large ligand. Any other, and NH3, is raised by the layer's spreading pressure times its van der Waals footprint, and if it's volatile by at most its binding. Any attraction in DFT's layers is left out, unless single atoms gather into islands. A gas with a calculated vapour pressure counts as volatile above 1e-4 Pa, a sharp switch that can itself start or stop the growth. Only this cycle's own layers lend their curves, so another cycle on this face may crowd the same fragment differently. A molecule that may lie on top of the layer takes almost no room, so one that evaporates slowly can pile up past a layer. A metal complex's saddle is raised as its reactants are, and any other by the mean of its two sides. There are no hydrogen bonds between unlike species, so NH3 and H2O are hindered too much. In 5678 of our rev-vdW-DF2 calculations of a fragment or a saddle in a layer of another, made after this rule was chosen, the mean rise was 0.52 eV, and 0.80 eV by this rule, whose mean error was 0.50 eV (77% of the rises' mean size). 40% of those layers were of O, CO, Cl or F, and 75% on pure metals. A full layer can jam, since a step's products need their whole size in it, which can give a false lack of growth. Growth can be very sensitive to those sizes: making one residue 7% smaller cut one cycle's a hundredfold, and giving fragments that differ only in H their own sizes, in place of one, moved some onsets by over 200 K, in several functionals alike. The model also assumes that H crowds only H, that bare metal atoms crowd only each other, that a co-reactant's own O, N, halogen, Si, B, Al or Zn species crowd only each other (but for O beside a halide or oxide precursor), and that all the rest crowd each other. In DFT's layers those groups do crowd each other. The assumption stands in for a real layer's defects and for reactions on top of it, so the groups' amounts can add up to more than a real face holds. One further run has a single group. Where a layer was calculated in two cells, and its lone fragment binds more strongly in the wider one than in the narrower, that gain is left out, as is any smaller repulsion."}, "checks_against_measurements": ["This model missed our pass mark against published processes (70% of each outcome right, and temperatures within 50 K, better than guessing their median and 75% in order). So did an earlier version, whose cases guided its changes. It ran at its own doses, on flat faces, and is fitted to no case, but wasn't built blind to any. Growth counted, self-limited or not, at any temperature that the paper tried, unless one foreign solid stayed favoured. The figures are rev-vdW-DF2's. Its new cases are too few for a pass. Of 6 processes that grew the metal, it grew it in 3, but all of those are just old cases with one more dose. In 6 that grew an oxide or a nitride, it grew no metal, but nothing else either. For 7 precursors, its temperatures of decomposition were a mean 219 K from the published ones (42% of the absolute temperature; +162 K with its sign), or 120 K (23%; +40 K) if their carbon can become graphite, against 85 K for guessing their median. Many of the published ones are only upper bounds, and one is disputed. On the old cases, which are no test of the changes, it grew the metal in 19 of the 24 that did (RPBE in 4, and rev-vdW-DF2 in 2 if every adsorbate crowds every other), and wrongly in 3 of the 11 that didn't. It was off by 78 K (16%; +58 K) in 18 lowest reported temperatures of growth, against 47 K for guessing, and by 267 K (50%; +255 K) in 8 of decomposition, or 126 K (24%; +37 K) with graphite, against 86 K. Temperatures outside 50 to 650 °C count as those ends, and without graphite 9 of the 15 precursors didn't decompose below 650 °C. Most of the processes that grew the metal burn the ligands of Ru, Rh or Ir, and none confirms the model's growth from a chloride, or of a silicide or an aluminide.", "The model also missed our pass mark on published processes for Co, Cu, Ni, Pt, W and four nitrides, with no silicide or aluminide among them. They were listed beforehand, but the model was then changed after runs on closely related cycles, and a few weren't calculated. In rev-vdW-DF2 it grew the metal in 13 of 15 that did (7 if every adsorbate crowds every other, and 4 in RPBE), though two of those were only a Cu precursor's own decomposition. The count stayed at 13 until more of nitrogen's steps were added, which made it 14, but that came after these results had been seen, so the gain is no test. It grew the metal in just 2 of 12 more that had been set aside as poorer tests. It grew a conducting nitride in 2 of 10 that did, and only from 450 °C. Of 28 that gave an oxide, another nitride or nothing, it wrongly grew the conductor in 11 (4 with that crowding), and nothing in 14. With O₂ or O₃ as the only co-reactant, all 12 processes of Co, Cu, Ni and W really gave oxides, but it gave the metal in 7. It was off by a mean 122 K (23% of the absolute temperature; +89 K with its sign) in 11 lowest reported temperatures of growth, most of all on the nitrides, against 79 K for guessing their median. In 11 temperatures of decomposition, many only bounds and none on Cu or Ni, it was off by 264 K (51%; +264 K), or 135 K (26%; +84 K) with graphite, against 66 K. Those figures count as 650 °C the 2 that didn't grow below that, and the 7 that didn't decompose (1 with graphite).", "Against the tabulated enthalpies of 26 whole reactions of 12 precursors (halides, carbonyls and RuO₄), for each molecule of precursor, the mean absolute error was 1.57 eV (47% of the mean size) in rev-vdW-DF2, 1.59 (47%) in r²SCAN+rVV10, 1.94 (57%) in optB88-vdW and 1.76 (52%) in RPBE. Every one was too far uphill in every method, so the methods' spread doesn't show this error. VASP repeated three of them in all but RPBE, and was a further 0.05 to 0.36 eV uphill (2% to 13% of the error). In rev-vdW-DF2, 93 differences between them of over 0.3 eV (5.1 on average) were 15% off, and 95% had the right sign. So rev-vdW-DF2 missed our pass mark (0.5 eV and 15%). For 3 that burn two precursors' ligands, the mean absolute error was 5.53 eV (8.9% of the mean size) in rev-vdW-DF2, 4.46 (7.1%) in r²SCAN+rVV10, 5.67 (9.1%) in optB88-vdW and 4.88 (7.8%) in RPBE. So rev-vdW-DF2 missed our pass mark (the same).", "Against 15 barriers of small molecules on Ru, Rh, Ir and NiAl, derived from measurements (three are those of functionals that match molecular beams, one of them RPBE), the mean absolute error was 0.41 eV (46% of the mean size) in rev-vdW-DF2, 0.50 (55%) in r²SCAN+rVV10, 0.35 (39%) in optB88-vdW and 0.16 (18%) in RPBE. On average rev-vdW-DF2 put the 7 from the gas 0.56 eV (77%) too low, the 5 splittings on the surface 0.29 eV (31%) too low and the 3 recombinations 0.28 eV (22%) too high. In rev-vdW-DF2, 29 differences between them of over 0.2 eV (0.87 on average) were 58% off, and 86% had the right sign. So rev-vdW-DF2 missed our pass mark (0.2 eV and 25%, with differences under 50% off and 85% right in sign). RPBE met it. Trends between faces are barely tested. No measured case had a halogen, a precursor or a large ligand, or was on Mo or a silicide.", "Against 9 binding energies of H, O and small molecules on Ru, Rh and Ir, derived from measurements, the mean absolute error was 0.33 eV (29% of the mean size) in rev-vdW-DF2, 0.49 (43%) in r²SCAN+rVV10, 0.33 (29%) in optB88-vdW and 0.29 (25%) in RPBE. In rev-vdW-DF2, all of them were too strong. RPBE's error is mostly that of NH₃ and two alkanes, which it binds too weakly or not at all. In rev-vdW-DF2, 7 differences between them of over 0.2 eV (0.61 on average) were 25% off, and 100% had the right sign. So rev-vdW-DF2 missed our pass mark (0.2 eV and 25%, with differences under 50% off and 85% right in sign). Trends between faces are barely tested. No measured case had a halogen, a precursor or a large ligand, or was on Mo or a compound."], "this_network": {"fragments": 169, "steps": {"with a saddle": 272, "with no saddle on their lowest proposed path": 4, "with an estimated top": 9, "dropped, since a fragment of theirs falls apart by itself": 1, "left out for want of a value": 1}, "layers": 12, "left_out": ["C2H5* → CH3* + CH2*"]}, "how_steps_are_given": "Each functional's list is the reaction energy and the barrier (electronic, in eV), and log10 of the rate constant per second at 200, 300 and 400 °C. All are for the bare face, and count from reactants that lie apart, so crowding changes them. A rate is the constant times each reactant's coverage, and a landing's is for one site at its dose's pressure. The bonds and the prefactor are rev-vdW-DF2's, and the prefactor goes with the electronic barrier at 300 °C. The lists of fastest steps rank only scissions, chosen transfers and desorption, and not additions or most other reverse steps, which may be faster.", "cycle": {"simulation": "rev-vdW-DF2's at 300 °C", "outcome": "self-limited growth", "its last cycle's balance for each Ir atom, to two figures, without traces but with side reactions, which an endless supply of gas can make huge": "Ir(EtCp)(cod)(g) + 18 O2(g) → Ir(s) + 0.1 cyclo[C(CH2)CHCHCHCH](g) + 14 CO2(g) + 0.42 CO(g) + 2.1 H2(g) + 8.2 H2O(g)", "route": "One closed route along that cycle's net flows, for one unit of Ir. Others run beside it, so its net reaction needn't be the balance.", "net": {"reaction": "Ir(EtCp)(cod)(g) + 81/4 O2(g) → Ir(s) + 15 CO2(g) + 21/2 H2O(g)", "electronic energy, and free energy at 200, 300 and 400 °C with each gas at 1 bar, in eV": {"rev-vdW-DF2": [-83.87, -86.2, -86.78, -87.37], "r²SCAN+rVV10": [-83.01, -85.35, -85.93, -86.52], "optB88-vdW": [-83.89, -86.22, -86.8, -87.39], "RPBE": [-83.01, -85.35, -85.93, -86.52]}, "agreement": "The functionals agree on the sign at 300 °C, where they differ by up to 0.87 eV, or 1% of its mean size.", "by_other_methods": {"about": "Enthalpy at 298 K, partly from measurement. The gases and the solid's free atoms are in each method, in Gaussians, with rev-vdW-DF2's vibrations. The atoms condense by their elements' measured enthalpies of sublimation (CRC Handbook, 2000), and a compound forms from its elements in rev-vdW-DF2. It has no spin–orbit coupling, whose lowering of a heavy atom would put deposition further downhill. No rate or simulation uses it. Against the tabulated enthalpies of 12 reductions of gaseous halides and oxides by H₂, the mean absolute error was 0.46 eV (20% of the mean size) in ωB97M-V, 0.55 (23%) in ωB97M(2) and 0.35 (15%) in CCSD(T). So ωB97M-V missed our pass mark (0.5 eV and 15%). On the 26 reactions by which the slabs' methods were checked, the mean absolute error was 0.72 eV (21% of the mean size) in ωB97M-V, 0.85 (25%) in ωB97M(2) and 0.32 (9.4%) in CCSD(T). On the 3 that burn ligands, the mean absolute error was 1.68 eV (2.7% of the mean size) in ωB97M-V, 1.68 (2.7%) in ωB97M(2) and 0.32 (2.1%) in CCSD(T) (on the 1 that gave a value). No scored case had Rh or Ir.", "enthalpy_at_25_°C_eV": {"CCSD(T)": -88.47, "ωB97M-V": -87.02, "ωB97M(2)": -86.63}}}, "doses": [{"dose": "Ir(EtCp)(cod)", "sum": "Ir(EtCp)(cod)(g) + 15/2 O* → Ir(s) + CCHCHCCCHCHC* + cyclo[C(CH2)CHCHCHCH]* + CO2(g) + 11/2 H2O(g)", "steps": [{"step": "Ir(EtCp)(cod)(g) → Ir(EtCp)(cod)*", "rev-vdW-DF2": [-1.81, 0.0, 3.6, 3.6, 3.5], "r²SCAN+rVV10": [-2.23, 0.0, 3.6, 3.6, 3.5], "optB88-vdW": [-1.83, 0.0, 3.6, 3.6, 3.5], "RPBE": [0.14, 0.14, -3.3, -2.9, -2.7]}, {"step": "Ir(EtCp)(cod)* → Ir(cod)* + (EtCp)*", "note": "Its top is the highest of several saddles.", "rev-vdW-DF2": [-3.97, 0.15, 11.4, 11.6, 11.8], "r²SCAN+rVV10": [-4.26, 0.09, 12.0, 12.1, 12.2], "optB88-vdW": [-3.9, 0.2, 10.8, 11.1, 11.4], "RPBE": [-3.39, 0.26, 10.3, 10.7, 11.0], "bonds_at_the_saddle": "Ir–C 2.30 Å", "log10_prefactor": 12.9}, {"step": "Ir(cod)* → Ir(cyclo[CCH2CH2CHCHCH2CH2CH])* + H*", "rev-vdW-DF2": [-0.24, 0.55, 8.3, 9.1, 9.6], "r²SCAN+rVV10": [-0.46, 0.46, 9.3, 9.9, 10.3], "optB88-vdW": [-0.04, 0.7, 6.7, 7.7, 8.4], "RPBE": [0.33, 0.92, 4.4, 5.8, 6.8], "bonds_at_the_saddle": "C–H 1.43 Å", "log10_prefactor": 13.9}, {"step": "Ir(cyclo[CCH2CH2CHCHCH2CH2CH])* → Ir* + cyclo[CCH2CH2CHCHCH2CH2CH]*", "note": "In DFT further bonds parted beyond its top.", "rev-vdW-DF2": [0.47, 2.0, 3.9, 5.3], "r²SCAN+rVV10": [0.46, 1.11, 2.6, 4.5, 5.7], "optB88-vdW": [0.44, 1.26, 1.0, 3.1, 4.6], "RPBE": [0.76, 1.67, -3.3, -0.5, 1.6], "bonds_at_the_saddle": "Ir–C 2.31 Å", "log10_prefactor": 14.2}, {"step": "cyclo[CCH2CH2CHCHCH2CH2CH]* → cyclo[CCCH2CH2CHCHCH2CH2]* + H*", "rev-vdW-DF2": [-0.8, 0.12, 12.7, 12.8, 12.8], "r²SCAN+rVV10": [-0.87, 0.08, 13.0, 13.0, 13.1], "optB88-vdW": [-0.7, 0.16, 12.2, 12.4, 12.5], "RPBE": [-0.66, 0.16, 12.2, 12.3, 12.5], "bonds_at_the_saddle": "C–H 1.45 Å", "log10_prefactor": 13.8}, {"step": "cyclo[CCCH2CH2CHCHCH2CH2]* → cyclo[CCCH2CH2CCHCH2CH2]* + H*", "rev-vdW-DF2": [-0.44, 0.19, 11.9, 12.1, 12.3], "r²SCAN+rVV10": [-0.63, 0.16, 12.3, 12.4, 12.5], "optB88-vdW": [-0.42, 0.26, 11.2, 11.6, 11.8], "RPBE": [-0.45, 0.26, 11.2, 11.5, 11.8], "bonds_at_the_saddle": "C–H 1.53 Å", "log10_prefactor": 13.8}, {"step": "cyclo[CCCH2CH2CCHCH2CH2]* → cyclo[CCCH2CH2CCCH2CH2]* + H*", "rev-vdW-DF2": [-0.57, 0.11, 12.9, 12.9, 12.9], "r²SCAN+rVV10": [-0.53, 0.2, 11.9, 12.1, 12.2], "optB88-vdW": [-0.5, 0.18, 12.1, 12.2, 12.4], "RPBE": [-0.44, 0.22, 11.7, 11.9, 12.1], "bonds_at_the_saddle": "C–H 1.46 Å", "log10_prefactor": 13.9}, {"step": "cyclo[CCCH2CH2CCCH2CH2]* → cyclo[CCCH2CH2CCCH2CH]* + H*", "rev-vdW-DF2": [-0.18, 0.83, 6.0, 7.3, 8.2], "r²SCAN+rVV10": [-0.3, 0.66, 7.8, 8.8, 9.4], "optB88-vdW": [-0.1, 0.91, 5.2, 6.6, 7.6], "RPBE": [-0.09, 0.88, 5.4, 6.8, 7.8], "bonds_at_the_saddle": "C–H 1.55 Å", "log10_prefactor": 14.6}, {"step": "cyclo[CCCH2CH2CCCH2CH]* → cyclo[CCCH2CH2CCCHCH]* + H*", "rev-vdW-DF2": [-0.14, 1.13, 3.8, 5.6, 6.9], "r²SCAN+rVV10": [-0.26, 1.06, 4.6, 6.3, 7.5], "optB88-vdW": [-0.09, 3.3, 5.2, 6.6], "RPBE": [-0.09, 1.17, 3.4, 5.3, 6.6], "bonds_at_the_saddle": "C–H 1.55 Å", "log10_prefactor": 15.6}, {"step": "cyclo[CCCH2CH2CCCHCH]* → cyclo[CCCH2CHCCCHCH]* + H*", "rev-vdW-DF2": [-0.08, 0.92, 4.6, 6.1, 7.1], "r²SCAN+rVV10": [-0.2, 0.89, 4.9, 6.3, 7.3], "optB88-vdW": [0.0, 1.01, 3.6, 5.3, 6.4], "RPBE": [0.04, 1.05, 3.3, 5.0, 6.2], "bonds_at_the_saddle": "C–H 1.35 Å", "log10_prefactor": 14.2}, {"step": "(EtCp)* → cyclo[C(CH2CH2)CHCHCHCH]* + H*", "rev-vdW-DF2": [-0.48, 0.44, 8.6, 9.1, 9.6], "r²SCAN+rVV10": [-0.63, 0.37, 9.4, 9.8, 10.1], "optB88-vdW": [-0.4, 0.55, 7.5, 8.2, 8.8], "RPBE": [-0.1, 0.78, 5.0, 6.2, 7.0], "bonds_at_the_saddle": "C–H 1.44 Å", "log10_prefactor": 13.0}, {"step": "cyclo[C(CH2CH2)CHCHCHCH]* → cyclo[C(CH2CH)CHCHCHCH]* + H*", "rev-vdW-DF2": [-0.5, 0.14, 12.5, 12.6, 12.6], "r²SCAN+rVV10": [-0.61, 0.08, 13.0, 13.1, 13.0], "optB88-vdW": [-0.41, 0.22, 11.6, 11.8, 12.0], "RPBE": [-0.41, 0.21, 11.7, 11.9, 12.1], "bonds_at_the_saddle": "C–H 1.50 Å", "log10_prefactor": 13.8}, {"step": "cyclo[CCCH2CHCCCHCH]* → CCH2CHCCCHCHC*", "rev-vdW-DF2": [-0.76, 1.25, 1.0, 3.2, 4.8], "r²SCAN+rVV10": [-0.9, 1.35, -0.1, 2.3, 4.0], "optB88-vdW": [-0.79, 1.19, 1.7, 3.8, 5.3], "RPBE": [-0.77, 1.22, 1.3, 3.5, 5.1], "bonds_at_the_saddle": "C–C 2.02 Å", "log10_prefactor": 14.2}, {"step": "CCH2CHCCCHCHC* → CCHCHCCCHCHC* + H*", "rev-vdW-DF2": [-0.18, 0.79, 6.2, 7.4, 8.3], "r²SCAN+rVV10": [-0.28, 0.78, 6.3, 7.5, 8.4], "optB88-vdW": [-0.1, 0.87, 5.3, 6.7, 7.7], "RPBE": [-0.06, 0.89, 5.1, 6.5, 7.5], "bonds_at_the_saddle": "C–H 1.47 Å", "log10_prefactor": 14.4}, {"step": "Ir* → Ir(s)", "reaction_energy_eV": {"rev-vdW-DF2": -0.85, "r²SCAN+rVV10": -0.91, "optB88-vdW": -0.74, "RPBE": -0.7}}, {"step": "cyclo[C(CH2CH)CHCHCHCH]* + O* → cyclo[C(CH2C)CHCHCHCH]* + OH*", "rev-vdW-DF2": [-0.17, 0.46, 9.2, 9.9, 10.3], "r²SCAN+rVV10": [-0.26, 0.49, 8.9, 9.6, 10.1], "optB88-vdW": [-0.14, 0.51, 8.6, 9.4, 9.9], "RPBE": [-0.17, 0.55, 8.2, 9.0, 9.6], "bonds_at_the_saddle": "C–H 1.37 Å, H–O 1.27 Å", "log10_prefactor": 13.9}, {"step": "cyclo[C(CH2C)CHCHCHCH]* + O* → cyclo[C(CH2CO)CHCHCHCH]*", "rev-vdW-DF2": [-0.01, 0.85, 4.0, 5.6, 6.7], "r²SCAN+rVV10": [0.06, 0.94, 3.1, 4.8, 6.0], "optB88-vdW": [-0.01, 0.86, 3.9, 5.5, 6.6], "RPBE": [-0.07, 0.91, 3.4, 5.1, 6.3], "bonds_at_the_saddle": "O–C 2.07 Å", "log10_prefactor": 13.1}, {"step": "cyclo[C(CH2CO)CHCHCHCH]* → cyclo[C(CH2)CHCHCHCH]* + CO*", "rev-vdW-DF2": [-0.99, 0.81, 6.0, 7.5, 8.5], "r²SCAN+rVV10": [-1.09, 0.85, 5.6, 7.1, 8.2], "optB88-vdW": [-1.05, 0.76, 6.5, 7.9, 8.9], "RPBE": [-1.27, 0.62, 8.0, 9.1, 9.9], "bonds_at_the_saddle": "C–C 2.07 Å", "log10_prefactor": 14.6}, {"step": "CO* + O* → CO2*", "rev-vdW-DF2": [0.86, 0.95, 2.3, 4.0, 5.2], "r²SCAN+rVV10": [0.84, 1.04, 1.4, 3.3, 4.6], "optB88-vdW": [0.95, 1.0, 1.4, 3.2, 4.5], "RPBE": [1.14, 1.14, -0.6, 1.6, 3.1], "bonds_at_the_saddle": "C–O 1.71 Å", "log10_prefactor": 12.4}, {"step": "CO2* → CO2(g)", "rev-vdW-DF2": [0.3, 0.3, 13.0, 13.1, 13.1], "r²SCAN+rVV10": [0.59, 0.59, 10.5, 11.6, 12.3], "optB88-vdW": [0.24, 0.24, 13.0, 13.1, 13.1], "RPBE": [-0.64, 0.0, 13.0, 13.1, 13.1], "log10_prefactor": 15.7}, {"step": "2 OH* → H2O* + O*", "times": "11/2", "rev-vdW-DF2": [0.47, 0.47, 9.8, 10.8, 11.4], "r²SCAN+rVV10": [0.59, 0.59, 8.5, 9.7, 10.6], "optB88-vdW": [0.47, 0.47, 9.8, 10.8, 11.3], "RPBE": [0.35, 0.35, 10.9, 11.2, 11.5], "bonds_at_the_saddle": "O–H 1.22 Å, H–O 1.22 Å", "log10_prefactor": 14.9}, {"step": "H2O* → H2O(g)", "times": "11/2", "rev-vdW-DF2": [0.56, 0.56, 9.5, 10.3, 10.9], "r²SCAN+rVV10": [0.72, 0.72, 7.8, 9.0, 9.7], "optB88-vdW": [0.56, 0.56, 9.5, 10.3, 10.9], "RPBE": [0.14, 0.14, 13.0, 13.1, 13.1], "log10_prefactor": 15.3}, {"step": "H* + O* → OH*", "times": "10", "rev-vdW-DF2": [-0.02, 0.82, 5.0, 6.5, 7.5], "r²SCAN+rVV10": [-0.02, 0.93, 3.8, 5.5, 6.7], "optB88-vdW": [-0.04, 0.86, 4.6, 6.1, 7.2], "RPBE": [-0.07, 0.84, 4.8, 6.2, 7.3], "bonds_at_the_saddle": "O–H 1.40 Å", "log10_prefactor": 13.6}]}, {"dose": "O2", "sum": "CCHCHCCCHCHC* + cyclo[C(CH2)CHCHCHCH]* + 81/4 O2(g) → 14 CO2(g) + 5 H2O(g) + 15/2 O*", "steps": [{"step": "CCHCHCCCHCHC* → CHCHCCCHCHC* + C*", "rev-vdW-DF2": [-0.45, 1.45, -1.2, 1.4, 3.2], "r²SCAN+rVV10": [-0.53, 1.59, -2.7, 0.2, 2.2], "optB88-vdW": [-0.36, 1.48, -1.5, 1.2, 3.0], "RPBE": [-0.43, 1.39, -0.5, 2.0, 3.7], "bonds_at_the_saddle": "C–C 2.02 Å", "log10_prefactor": 14.2}, {"step": "CHCHCCCHCHC* → CCHCHCC* + C2H2*", "rev-vdW-DF2": [-0.05, 1.35, -0.7, 1.7, 3.4], "r²SCAN+rVV10": [-0.14, 1.39, -1.1, 1.4, 3.2], "optB88-vdW": [-0.06, 1.36, -0.9, 1.6, 3.3], "RPBE": [-0.1, 1.36, -0.9, 1.6, 3.3], "bonds_at_the_saddle": "C–C 2.02 Å", "log10_prefactor": 13.6}, {"step": "CCHCHCC* → CCHCHC* + C*", "rev-vdW-DF2": [-0.43, 1.38, -0.4, 2.0, 3.8], "r²SCAN+rVV10": [-0.5, 1.5, -1.7, 1.0, 2.9], "optB88-vdW": [-0.3, 1.49, -1.6, 1.1, 3.0], "RPBE": [-0.45, 1.35, -0.1, 2.3, 4.0], "bonds_at_the_saddle": "C–C 1.87 Å", "log10_prefactor": 14.2}, {"step": "O2(g) → O2*", "times": "81/4", "rev-vdW-DF2": [-2.0, 0.0, 5.2, 5.1, 5.1], "r²SCAN+rVV10": [-1.94, 0.0, 5.2, 5.1, 5.1], "optB88-vdW": [-2.02, 0.0, 5.2, 5.1, 5.1], "RPBE": [-1.32, 0.0, 5.2, 5.1, 5.1]}, {"step": "O2* → 2 O*, with no saddle by assumption", "times": "81/4", "note": "Many starts of O2* fell apart as they relaxed on the learned potential PET-MAD, so the simulation lets it split and rejoin with no saddle, beside any path that has one. DFT didn't test that.", "reaction_energy_eV": {"rev-vdW-DF2": -2.23, "r²SCAN+rVV10": -2.42, "optB88-vdW": -2.26, "RPBE": -2.06}}, {"step": "cyclo[C(CH2)CHCHCHCH]* + O* → cyclo[C(CH2O)CHCHCHCH]*", "rev-vdW-DF2": [0.23, 1.1, 1.2, 3.3, 4.7], "r²SCAN+rVV10": [0.23, 1.27, -0.5, 1.8, 3.5], "optB88-vdW": [0.26, 1.04, 1.9, 3.8, 5.1], "RPBE": [0.31, 1.09, 1.4, 3.4, 4.8], "bonds_at_the_saddle": "O–C 2.19 Å", "log10_prefactor": 13.0}, {"step": "cyclo[C(CH2O)CHCHCHCH]* → cyclo[C(CHO)CHCHCHCH]* + H*", "rev-vdW-DF2": [-0.05, 0.7, 7.6, 8.6, 9.3], "r²SCAN+rVV10": [-0.11, 0.76, 7.0, 8.1, 8.9], "optB88-vdW": [0.01, 0.74, 7.1, 8.2, 9.0], "RPBE": [-0.07, 0.68, 7.8, 8.8, 9.5], "bonds_at_the_saddle": "C–H 1.57 Å", "log10_prefactor": 14.7}, {"step": "cyclo[C(CHO)CHCHCHCH]* → cyclo[C(CO)CHCHCHCH]* + H*", "rev-vdW-DF2": [-0.18, 0.66, 7.3, 8.3, 9.0], "r²SCAN+rVV10": [-0.2, 0.65, 7.4, 8.4, 9.0], "optB88-vdW": [-0.16, 0.76, 6.2, 7.4, 8.2], "RPBE": [-0.36, 0.72, 6.6, 7.7, 8.5], "bonds_at_the_saddle": "C–H 1.45 Å", "log10_prefactor": 14.1}, {"step": "cyclo[C(CO)CHCHCHCH]* → cyclo[CCHCHCHCH]* + CO*", "rev-vdW-DF2": [-0.5, 0.68, 6.6, 7.8, 8.7], "r²SCAN+rVV10": [-0.61, 0.66, 6.8, 8.0, 8.9], "optB88-vdW": [-0.53, 0.67, 6.7, 7.9, 8.8], "RPBE": [-0.59, 0.65, 6.9, 8.1, 8.9], "bonds_at_the_saddle": "C–C 1.97 Å", "log10_prefactor": 13.8}, {"step": "cyclo[CCHCHCHCH]* → cyclo[CCCHCHCH]* + H*", "rev-vdW-DF2": [-0.08, 8.5, 9.3, 9.9], "r²SCAN+rVV10": [-0.18, 0.5, 8.9, 9.7, 10.2], "optB88-vdW": [-0.03, 0.6, 7.8, 8.8, 9.4], "RPBE": [-0.08, 8.4, 9.3, 9.9], "bonds_at_the_saddle": "C–H 1.51 Å", "log10_prefactor": 14.1}, {"step": "cyclo[CCCHCHCH]* → CCHCHCHC*", "rev-vdW-DF2": [-0.36, 0.94, 4.6, 6.3, 7.5], "r²SCAN+rVV10": [-0.5, 1.04, 3.5, 5.4, 6.8], "optB88-vdW": [-0.32, 0.83, 5.8, 7.3, 8.3], "RPBE": [-0.27, 0.72, 6.9, 8.2, 9.1], "bonds_at_the_saddle": "C–C 2.06 Å", "log10_prefactor": 14.5}, {"step": "CCHCHCHC* + O* → CCHCHCHCO*", "rev-vdW-DF2": [0.07, 0.72, 5.4, 6.8, 7.7], "r²SCAN+rVV10": [0.24, 0.91, 3.5, 5.2, 6.4], "optB88-vdW": [0.09, 0.67, 6.0, 7.3, 8.1], "RPBE": [-0.14, 0.57, 7.1, 8.1, 8.9], "bonds_at_the_saddle": "C–O 1.99 Å", "log10_prefactor": 13.1}, {"step": "CCHCHCHCO* → CHCHCHC* + CO*", "rev-vdW-DF2": [-1.02, 0.25, 10.4, 10.9, 11.2], "r²SCAN+rVV10": [-1.19, 0.16, 11.4, 11.7, 11.9], "optB88-vdW": [-1.02, 0.27, 10.2, 10.7, 11.1], "RPBE": [-1.16, 0.19, 11.0, 11.3, 11.6], "bonds_at_the_saddle": "C–C 1.71 Å", "log10_prefactor": 13.1}, {"step": "CHCHCHC* → CCHCHC* + H*", "rev-vdW-DF2": [-0.2, 0.56, 8.5, 9.4, 10.0], "r²SCAN+rVV10": [-0.32, 0.51, 9.0, 9.8, 10.4], "optB88-vdW": [-0.15, 0.61, 8.0, 8.9, 9.6], "RPBE": [-0.16, 0.59, 8.1, 9.1, 9.7], "bonds_at_the_saddle": "C–H 1.42 Å", "log10_prefactor": 14.3}, {"step": "CCHCHC* + O* → CCHCHCO*", "times": "2", "rev-vdW-DF2": [-0.09, 1.01, 1.8, 3.6, 4.9], "r²SCAN+rVV10": [0.03, 1.08, 1.0, 3.0, 4.4], "optB88-vdW": [-0.21, 0.92, 2.7, 4.4, 5.6], "RPBE": [-0.31, 1.05, 1.4, 3.3, 4.7], "bonds_at_the_saddle": "C–O 2.13 Å", "log10_prefactor": 12.5}, {"step": "CCHCHCO* → CHCHC* + CO*", "times": "2", "rev-vdW-DF2": [-0.69, 0.79, 5.3, 6.8, 7.8], "r²SCAN+rVV10": [-0.83, 0.75, 5.7, 7.1, 8.0], "optB88-vdW": [-0.7, 0.82, 5.0, 6.5, 7.5], "RPBE": [-0.8, 0.77, 5.5, 6.9, 7.9], "bonds_at_the_saddle": "C–C 1.65 Å", "log10_prefactor": 13.7}, {"step": "CHCHC* + O* → CHCHCO*", "times": "2", "rev-vdW-DF2": [-0.12, 0.76, 4.9, 6.2, 7.2], "r²SCAN+rVV10": [-0.05, 0.88, 3.6, 5.2, 6.3], "optB88-vdW": [-0.09, 0.78, 4.6, 6.0, 7.0], "RPBE": [-0.29, 0.82, 4.2, 5.7, 6.8], "bonds_at_the_saddle": "C–O 2.00 Å", "log10_prefactor": 12.9}, {"step": "CHCHCO* → C2H2* + CO*", "times": "2", "rev-vdW-DF2": [-1.49, 0.05, 12.3, 12.4, 12.5], "r²SCAN+rVV10": [-1.59, 0.04, 12.5, 12.6, 12.6], "optB88-vdW": [-1.53, 0.07, 12.2, 12.3, 12.3], "RPBE": [-1.63, 0.05, 12.3, 12.4, 12.5], "bonds_at_the_saddle": "C–C 1.70 Å", "log10_prefactor": 12.9}, {"step": "C2H2* + O* → CHCHO*", "times": "3", "rev-vdW-DF2": [0.42, 1.32, -1.3, 1.1, 2.9], "r²SCAN+rVV10": [0.38, 1.36, -1.8, 0.8, 2.6], "optB88-vdW": [0.41, 1.33, -1.4, 1.1, 2.8], "RPBE": [0.44, 1.35, -1.7, 0.8, 2.6], "bonds_at_the_saddle": "C–O 1.91 Å", "log10_prefactor": 12.7}, {"step": "CHCHO* → HCO* + CH*", "times": "3", "rev-vdW-DF2": [-0.62, 1.0, 3.1, 4.8, 6.1], "r²SCAN+rVV10": [-0.67, 1.11, 1.9, 3.9, 5.3], "optB88-vdW": [1.01, 3.0, 4.8, 6.1], "RPBE": [-0.6, 0.88, 4.4, 5.9, 7.0], "bonds_at_the_saddle": "C–C 1.88 Å", "log10_prefactor": 13.7}, {"step": "HCO* → CO* + H*", "times": "6", "rev-vdW-DF2": [-0.87, 0.71, 7.1, 8.4, 9.3], "r²SCAN+rVV10": [-0.95, 0.84, 5.7, 7.2, 8.3], "optB88-vdW": [-0.91, 0.65, 7.7, 8.9, 9.7], "RPBE": [-1.19, 0.41, 10.3, 11.0, 11.5], "bonds_at_the_saddle": "C–H 1.17 Å", "log10_prefactor": 14.6}, {"step": "CH* + O* → HCO*", "times": "3", "rev-vdW-DF2": [0.26, 0.91, 2.9, 4.6, 5.8], "r²SCAN+rVV10": [0.32, 1.0, 1.9, 3.8, 5.1], "optB88-vdW": [0.23, 0.84, 3.7, 5.2, 6.3], "RPBE": [0.28, 0.93, 2.7, 4.4, 5.7], "bonds_at_the_saddle": "C–O 1.99 Å", "log10_prefactor": 12.6}, {"step": "C* + O* → CO*", "times": "2", "rev-vdW-DF2": [-0.7, 1.42, -2.4, 0.2, 2.1], "r²SCAN+rVV10": [-0.64, 1.54, -3.7, -0.9, 1.2], "optB88-vdW": [-0.81, 1.34, -1.6, 0.9, 2.7], "RPBE": [-1.04, 1.44, -2.6, 0.1, 2.0], "bonds_at_the_saddle": "C–O 2.00 Å", "log10_prefactor": 12.7}, {"step": "CO* + O* → CO2*", "times": "14", "values": "as above"}, {"step": "CO2* → CO2(g)", "times": "14", "values": "as above"}, {"step": "H* + O* → OH*", "times": "10", "values": "as above"}, {"step": "2 OH* → H2O* + O*", "times": "5", "values": "as above"}, {"step": "H2O* → H2O(g)", "times": "5", "values": "as above"}]}]}, "competing_reactions": {"fastest_steps_of_each_reactant_and_ligand": {"Ir(EtCp)(cod)*": [{"step": "Ir(EtCp)(cod)* → Ir(cod)* + (EtCp)*", "values": "as above"}, {"step": "Ir(EtCp)(cod)* → Ir(cyclo[C(CH2CH2)CHCHCHCH])(cod)* + H*", "rev-vdW-DF2": [-3.37, 8.7, 9.4, 9.9], "r²SCAN+rVV10": [-3.81, 0.41, 9.9, 10.4, 10.7], "optB88-vdW": [-3.16, 0.68, 6.9, 7.9, 8.7], "RPBE": [-1.9, 0.83, 5.3, 6.6, 7.5], "bonds_at_the_saddle": "C–H 1.44 Å", "log10_prefactor": 13.9}, {"step": "Ir(EtCp)(cod)* → Ir(cyclo[CH2CH2CHCHCH2CHCHCH])(EtCp)* + H*", "rev-vdW-DF2": [-3.32, 8.4, 9.2, 9.8], "r²SCAN+rVV10": [-3.85, 0.46, 9.3, 9.9, 10.4], "optB88-vdW": [-3.06, 0.57, 8.2, 9.0, 9.6], "RPBE": [-1.67, 0.75, 6.3, 7.4, 8.2], "bonds_at_the_saddle": "C–H 1.41 Å", "log10_prefactor": 14.0}, {"step": "Ir(EtCp)(cod)* → Ir(EtCp)(cod)(g)", "rev-vdW-DF2": [1.81, 1.81, -0.9, 2.5, 4.7], "r²SCAN+rVV10": [2.23, 2.23, -5.4, -1.3, 1.6], "optB88-vdW": [1.83, 1.83, -1.1, 2.2, 4.5], "RPBE": [-0.14, 0.0, 13.0, 13.1, 13.1], "log10_prefactor": 18.3}], "O2*": [{"step": "O2* → 2 O*", "rev-vdW-DF2": [-2.23, 0.08, 12.4, 12.5, 12.6], "r²SCAN+rVV10": [-2.42, 0.14, 11.7, 11.9, 12.1], "optB88-vdW": [-2.26, 0.06, 12.6, 12.7, 12.8], "RPBE": [-2.06, 0.08, 12.3, 12.5, 12.6], "bonds_at_the_saddle": "O–O 1.61 Å", "log10_prefactor": 13.2}, {"step": "O2* → O2(g)", "rev-vdW-DF2": [2.0, 2.0, -4.0, -0.4, 2.1], "r²SCAN+rVV10": [1.94, 1.94, -3.5, 0.0, 2.5], "optB88-vdW": [2.02, 2.02, -4.3, -0.6, 1.9], "RPBE": [1.32, 1.32, 3.2, 5.5, 7.1], "log10_prefactor": 17.1}], "(EtCp)*": [{"step": "(EtCp)* → cyclo[C(CH2CH2)CHCHCHCH]* + H*", "values": "as above"}, {"step": "(EtCp)* + O* → cyclo[C(CH2CH2)CHCHCHCH]* + OH*", "rev-vdW-DF2": [-0.51, 0.9, 3.7, 5.1, 6.1], "r²SCAN+rVV10": [-0.65, 0.86, 4.1, 5.4, 6.3], "optB88-vdW": [-0.43, 1.01, 2.5, 4.1, 5.2], "RPBE": [-0.17, 1.31, -0.6, 1.5, 3.0], "bonds_at_the_saddle": "C–H 1.37 Å, H–O 1.34 Å", "log10_prefactor": 13.0}], "cod*": [{"step": "cod* → cyclo[CH2CH2CHCHCH2CHCHCH]* + H*", "rev-vdW-DF2": [-0.71, 0.35, 9.4, 10.0, 10.4], "r²SCAN+rVV10": [-0.87, 0.33, 9.7, 10.2, 10.6], "optB88-vdW": [-0.64, 0.4, 8.9, 9.6, 10.0], "RPBE": [-0.58, 0.43, 8.6, 9.3, 9.8], "bonds_at_the_saddle": "C–H 1.18 Å", "log10_prefactor": 13.1}, {"step": "cod* → cyclo[CCH2CH2CHCHCH2CH2CH]* + H*", "rev-vdW-DF2": [-0.25, 0.53, 9.2, 9.9, 10.5], "r²SCAN+rVV10": [-0.43, 0.51, 9.4, 10.1, 10.6], "optB88-vdW": [-0.1, 0.6, 8.5, 9.3, 9.9], "RPBE": [-0.06, 0.6, 8.5, 9.4, 10.0], "bonds_at_the_saddle": "C–H 1.51 Å", "log10_prefactor": 14.6}, {"step": "cod* + O* → cyclo[CCH2CH2CHCHCH2CH2CH]* + OH*", "rev-vdW-DF2": [-0.27, 0.75, 6.1, 7.2, 8.1], "r²SCAN+rVV10": [-0.45, 0.76, 5.9, 7.1, 8.0], "optB88-vdW": [-0.14, 0.81, 5.4, 6.7, 7.6], "RPBE": [-0.13, 0.86, 4.9, 6.3, 7.2], "bonds_at_the_saddle": "C–H 1.37 Å, H–O 1.25 Å", "log10_prefactor": 13.8}, {"step": "cod* → cod(g)", "rev-vdW-DF2": [2.84, 2.84, -11.4, -6.1, -2.4], "r²SCAN+rVV10": [3.3, 3.3, -16.3, -10.1, -5.8], "optB88-vdW": [2.72, 2.72, -10.1, -5.0, -1.5], "RPBE": [0.82, 0.82, 10.1, 11.7, 12.7], "log10_prefactor": 18.9}]}, "the_precursor_alone": {"about": "One dose and purge of the precursor on the clean face at 400 °C, in rev-vdW-DF2's simulation.", "gases_given_off_less_taken_up_per_nm2": {"H2(g)": 8.3, "Ir(EtCp)(cod)(g)": -1.2}, "left_on_each_nm2": {"C*": 1.5, "CCHCHCC*": 1.0, "CCHCHCCCHCHC*": 0.79, "CHCCHCHC*": 0.51, "CCHCHC*": 0.43}, "one_of_its_routes": "Ir(EtCp)(cod)(g) → Ir(s) + CCHCHCCCHCHC* + CHCCHCHC* + 1/2 CCHCHC* + 13/2 H2(g)", "steps": [{"step": "Ir(EtCp)(cod)(g) → Ir(EtCp)(cod)*", "values": "as above"}, {"step": "Ir(EtCp)(cod)* → Ir(cod)* + (EtCp)*", "values": "as above"}, {"step": "Ir(cod)* → Ir(cyclo[CCH2CH2CHCHCH2CH2CH])* + H*", "values": "as above"}, {"step": "Ir(cyclo[CCH2CH2CHCHCH2CH2CH])* → Ir* + cyclo[CCH2CH2CHCHCH2CH2CH]*", "values": "as above"}, {"step": "cyclo[CCH2CH2CHCHCH2CH2CH]* → cyclo[CCCH2CH2CHCHCH2CH2]* + H*", "values": "as above"}, {"step": "cyclo[CCCH2CH2CHCHCH2CH2]* → cyclo[CCCH2CH2CCHCH2CH2]* + H*", "values": "as above"}, {"step": "cyclo[CCCH2CH2CCHCH2CH2]* → cyclo[CCCH2CH2CCCH2CH2]* + H*", "values": "as above"}, {"step": "cyclo[CCCH2CH2CCCH2CH2]* → cyclo[CCCH2CH2CCCH2CH]* + H*", "values": "as above"}, {"step": "cyclo[CCCH2CH2CCCH2CH]* → cyclo[CCCH2CH2CCCHCH]* + H*", "values": "as above"}, {"step": "cyclo[CCCH2CH2CCCHCH]* → cyclo[CCCH2CHCCCHCH]* + H*", "values": "as above"}, {"step": "(EtCp)* → cyclo[C(CH2CH2)CHCHCHCH]* + H*", "values": "as above"}, {"step": "cyclo[C(CH2CH2)CHCHCHCH]* → cyclo[C(CH2CH)CHCHCHCH]* + H*", "values": "as above"}, {"step": "cyclo[CCCH2CHCCCHCH]* → CCH2CHCCCHCHC*", "values": "as above"}, {"step": "cyclo[C(CH2CH)CHCHCHCH]* → cyclo[C(CH2C)CHCHCHCH]* + H*", "rev-vdW-DF2": [-0.14, 0.67, 7.3, 8.3, 9.1], "r²SCAN+rVV10": [-0.25, 0.63, 7.6, 8.6, 9.3], "optB88-vdW": [-0.1, 0.72, 6.7, 7.8, 8.7], "RPBE": [-0.1, 0.71, 6.8, 7.9, 8.7], "bonds_at_the_saddle": "C–H 1.41 Å", "log10_prefactor": 14.1}, {"step": "cyclo[C(CH2C)CHCHCHCH]* → CHCHCHCHCCH2C*", "rev-vdW-DF2": [0.38, 1.09, 1.7, 3.7, 5.1], "r²SCAN+rVV10": [0.2, 1.07, 1.9, 3.9, 5.2], "optB88-vdW": [0.49, 1.14, 1.2, 3.2, 4.7], "RPBE": [0.51, 1.13, 1.3, 3.3, 4.7], "bonds_at_the_saddle": "C–C 1.97 Å", "log10_prefactor": 13.3}, {"step": "CCH2CHCCCHCHC* → CCHCHCCCHCHC* + H*", "values": "as above"}, {"step": "CHCHCHCHCCH2C* → CHCCHCHCCH2C* + H*", "rev-vdW-DF2": [-0.67, 0.13, 11.7, 11.9, 12.1], "r²SCAN+rVV10": [-0.7, 0.17, 11.3, 11.6, 11.7], "optB88-vdW": [-0.69, 0.12, 11.7, 11.9, 12.1], "RPBE": [-0.7, 0.09, 12.1, 12.2, 12.3], "bonds_at_the_saddle": "C–H 1.35 Å", "log10_prefactor": 13.0}, {"step": "CHCCHCHCCH2C* → CHCCHCHC* + CH2C*", "rev-vdW-DF2": [0.19, 1.16, 2.2, 4.3, 5.7], "r²SCAN+rVV10": [0.15, 1.24, 1.4, 3.6, 5.2], "optB88-vdW": [0.26, 1.11, 2.8, 4.7, 6.1], "RPBE": [0.14, 1.1, 2.9, 4.8, 6.2], "bonds_at_the_saddle": "C–C 2.50 Å", "log10_prefactor": 14.5}, {"step": "CH2C* → CHC* + H*", "rev-vdW-DF2": [-0.34, 0.41, 9.7, 10.2, 10.6], "r²SCAN+rVV10": [-0.43, 0.37, 10.1, 10.6, 10.9], "optB88-vdW": [-0.3, 0.44, 9.3, 9.9, 10.4], "RPBE": [-0.23, 0.5, 8.7, 9.5, 10.0], "bonds_at_the_saddle": "C–H 1.44 Å", "log10_prefactor": 13.8}, {"step": "2 CHC* → CCHCHC*", "times": "1/2", "rev-vdW-DF2": [0.29, 1.6, -4.2, -1.2, 0.9], "r²SCAN+rVV10": [0.35, 1.71, -5.4, -2.2, 0.0], "optB88-vdW": [0.3, 1.59, -4.2, -1.2, 0.9], "RPBE": [0.27, 1.64, -4.6, -1.6, 0.6], "bonds_at_the_saddle": "C–C 2.00 Å", "log10_prefactor": 12.8}, {"step": "2 H* → H2*, with no saddle by assumption", "times": "13/2", "note": "Many starts of H2* fell apart as they relaxed on the learned potential PET-MAD, so the simulation lets it split and rejoin with no saddle, beside any path that has one. DFT didn't test that.", "reaction_energy_eV": {"rev-vdW-DF2": 1.24, "r²SCAN+rVV10": 1.51, "optB88-vdW": 1.13, "RPBE": 1.04}}, {"step": "H2* → H2(g)", "times": "13/2", "rev-vdW-DF2": [0.05, 0.05, 11.7, 11.6, 11.6], "r²SCAN+rVV10": [0.07, 0.07, 11.5, 11.5, 11.4], "optB88-vdW": [0.06, 0.06, 11.5, 11.5, 11.5], "RPBE": [-0.03, 0.0, 12.6, 12.3, 12.2], "log10_prefactor": 12.1}, {"step": "Ir* → Ir(s)", "values": "as above"}]}, "by_thermodynamics": {"about": "Each reactant's most favourable overall reaction by itself or with the film, whatever its rate, among the calculated solids and this network's gases, by rev-vdW-DF2's free energy at 300 °C.", "Ir(EtCp)(cod)": {"reaction": "Ir(EtCp)(cod)(g) → Ir(s) + 39/4 C(s) + 21/4 CH4(g)", "electronic energy, and free energy at 200, 300 and 400 °C with each gas at 1 bar, in eV": {"rev-vdW-DF2": [-5.79, -8.85, -9.42, -9.96], "r²SCAN+rVV10": [-5.97, -9.03, -9.59, -10.14], "optB88-vdW": [-5.98, -9.04, -9.61, -10.15], "RPBE": [-5.19, -8.25, -8.82, -9.37]}, "agreement": "The functionals agree on the sign at 300 °C, where they differ by up to 0.79 eV, or 8% of its mean size."}, "O2": {"reaction": "Ir(s) + O2(g) → IrO2(s)", "electronic energy, and free energy at 200, 300 and 400 °C with each gas at 1 bar, in eV": {"rev-vdW-DF2": [-2.81, -1.81, -1.61, -1.41], "r²SCAN+rVV10": [-2.98, -1.98, -1.78, -1.58], "optB88-vdW": [-3.06, -2.06, -1.87, -1.67], "RPBE": [-1.8, -0.8, -0.61, -0.41]}, "agreement": "The functionals agree on the sign at 300 °C, where they differ by up to 1.26 eV, or 86% of its mean size."}}, "decomposition_in_the_gas": {"method": "Single points in Gaussian bases in our DFT code, on PBE0-D3(BJ) structures, for the single steps that a search with the learned potential OrbMol-v2 found likeliest. Saddles have transition-state theory's rates, and bonds that break without one a ceiling, from rejoining at every collision. The rates are for 10 Pa of the vapour in 100 Pa of N2, and are forward ones alone, so less is lost where the products rejoin. Surfaces, chains and routes of several steps aren't counted, and can be far faster. Against 5 measured rates of silanes' and aluminium alkyls' eliminations at high pressure, the rates were off by a mean factor of 18.1 in ωB97M-V, 19.8 in PBE0-D3(BJ) and 86.0 in r²SCAN-D4. As free-energy barriers, in ωB97M-V, 8 differences between them of over 0.2 eV (0.68 on average) were 29% off, and 100% had the right sign. So ωB97M-V missed our pass mark (tenfold, with differences under 50% off and 85% right in sign). No transition metal's rate was checked, nor the slowing at low pressure. These rates aren't in the simulation.", "Ir(EtCp)(cod)": {"fastest_at_400_°C": "Ir(EtCp)(cod) → Ir(cyclo[C(CH2)CHCHCHCH])(cod) + CH3", "doubts": ["A cyclic diene can pass its hydrogens to the metal and on to another ligand, or lose them as H2, in several steps, which the total lacks."], "log10 of a ceiling on the calculated channels' forward rate per second at 200, 300 and 400 °C": {"ωB97M-V": [-18.6, -12.0, -7.3], "PBE0-D3(BJ)": [-16.9, -10.6, -6.1], "r²SCAN-D4": [-13.4, -7.7, -3.7], "ωB97M(2)": [-18.9, -12.2, -7.5]}}, "O2": {"fastest_at_400_°C": "O2 → 2 O", "log10 of a ceiling on the calculated channels' forward rate per second at 200, 300 and 400 °C": {"ωB97M-V": [-48.3, -38.7, -32.0], "PBE0-D3(BJ)": [-49.1, -39.4, -32.5], "r²SCAN-D4": [-51.4, -41.2, -34.1], "ωB97M(2)": [-47.9, -38.4, -31.7], "CCSD(T)": [-45.8, -36.6, -30.2]}}}}, "simulated_growth": {"about": "Simulated every 25 °C. Growth is the metal's atoms a nm² in the last cycle, and counts from 0.15. It's unlimited, as in chemical vapour deposition, if it's over 30 or if a dose of the precursor by itself still deposits over a quarter as much after 200 to 1,900 s of it, on the shared steps, which lack any traps or routes that this cycle's add. That deposit may then still be changing, by tenfold or more. What one reactant deposits otherwise is named at about that share, and etching is a net loss of the metal. Such rates assume an endless supply of gas. Self-limited growth needn't be saturated, since the cycle may clear the residues that stop a reactant by itself. A window is where growth is self-limited, the metal's share of the deposit is within 9 at.% of the film's, the precursor doesn't go on depositing with its residues, and no foreign solid is named. One is named only if it's favoured at the end of every dose (in unlimited growth, of the precursor's), among the elements and the incomplete set of compounds, nearly all binary, that were calculated. The face also has to hold over one atom a nm² of each of its foreign elements, even if only in whole ligands, so a solid may be favoured within a window too. Of several, the one that gains most for each of its atoms is named, though another may be more stable. Where the cycles swing, and no solid passes that test in all of them, one that passes it in over half of them is named. Wherever growth passed those tests as self-limited, up to five cycles were also run with the precursor's dose 100 times as long, and likewise with that of any co-reactant with Al or Zn. The precursor's part of a deposit is its metal, and that co-reactant's is all the rest. Unless that part was then under 4.5 atoms a nm², or under 7.5 times the usual growth, whole runs followed with the dose 10 and 100 times as long, and one that swings gives its mean. A rise from one length to the next is steep if each usual dose's length adds over 0.15 atoms a nm², and over a quarter of the usual growth. Growth doesn't count as self-limited where that part passes 45 atoms a nm² (80 for the precursor on a metal, with a co-reactant of Si or B, or with one of Al or Zn where the precursor alone deposits under 0.15) with or after a steep rise, even if it then levels off. Where the hundredfold dose gave under 45, but over 13.5 and over 22.5 times the usual growth, a dose 1,000 times as long was run too, which counts only if its own rise is steep. All those runs start from the clean face, which a longer dose can poison sooner, so a rise can be missed. The amounts are given up to 400 °C, and not for the further runs. All four functionals put every checked deposition from a halide, a carbonyl or RuO4 too far uphill, by about half of its enthalpy's mean size, so a lack of growth, or etching, may be false even where they agree.", "doubt": "The precursor's carbon has no sink in the model's main runs, so any that stays shuts the face, and limits the growth by assumption. A lack of deposition by the precursor alone, or a window's upper end, is therefore no sign that it's stable. In the other limit, if its carbon can also become graphite with no barrier, which may be too easy, the precursor alone first goes on depositing at 325 °C in rev-vdW-DF2. Only bare C atoms and chains become graphite, so any other fragments can jam the face, and delay that by over 100 K. IrO2 or IrO3 leaves as fast as its vapour pressure in the model allows at 325 to 650 °C in rev-vdW-DF2; 500 to 650 °C in r²SCAN+rVV10; 350 to 650 °C in optB88-vdW. That rate is an upper bound, and the pressure can be several powers of ten off, so any etching, onset or end of growth there is unsure. Up to 400 °C the film is etched as IrO3 in only some functionals (375 to 400 °C in rev-vdW-DF2; 400 °C in optB88-vdW; 50 to 400 °C in RPBE), so that may be their error. At 50 °C that gas's vapour pressure is about 1e-21 Pa in rev-vdW-DF2, 1e-30 Pa in r²SCAN+rVV10, 1e-22 Pa in optB88-vdW and 1e2 Pa in RPBE. Whether rev-vdW-DF2 has a window rests on which adsorbates are assumed to crowd each other.", "rev-vdW-DF2": {"outcomes": {"50 to 200 °C": "no growth of Ir, with solid IrO2 favoured", "225 to 350 °C": "self-limited growth", "375 to 650 °C": "etching"}, "°C": [100, 150, 200, 250, 300, 350, 400], "Ir in a cycle": [0, 0, 0, 1.7, 1.7, 1.1, -5.4], "Ir from the precursor alone, with no sink for its carbon": [0, 0, 0, 0, 0, 0, 0], "Ir from the precursor alone, if its residues can form solids, and its carbon graphite, with no barrier": [0, 0, 0, 0, 0.019, 6.0, 58], "where_the_layer_swings_from_cycle_to_cycle_so_that_the_last_ones'_mean_is_given": "225 °C", "C left in broken ligands by its first dose": [20, 23, 23, 22, 22, 20, 17], "at_200_°C_where_the_cycles_give_no_growth": {"left_on_each_nm2": {"O*": 13, "CCHCHCCCHCHC*": 1.8, "CCHCHCC*": 0.81, "CHCHCCCHCHC*": 0.75}, "most_limiting_step": "The face is still slowly filling with C, of which the doses remove less than they bring."}}, "r²SCAN+rVV10": {"outcomes": {"50 to 250 °C": "no growth of Ir, with solid IrO2 favoured", "275 to 550 °C": "self-limited growth", "575 to 650 °C": "etching"}, "°C": [100, 150, 200, 250, 300, 350, 400], "Ir in a cycle": [0, 0, 0, 0, 1.9, 1.9, 1.8], "Ir from the precursor alone, with no sink for its carbon": [0, 0, 0, 0, 0, 0, 0], "Ir from the precursor alone, if its residues can form solids, and its carbon graphite, with no barrier": [0, 0, 0, 0, 0, 0.46, 2.9], "C left in broken ligands by its first dose": [24, 25, 25, 25, 23, 22, 21], "at_250_°C_where_the_cycles_give_no_growth": {"left_on_each_nm2": {"O*": 13, "CCHCHCCCHCHC*": 1.6, "CCHCHCC*": 1.5, "CHCHCCCHCHC*": 0.3}, "most_limiting_step": "The face is still slowly filling with C, of which the doses remove less than they bring."}}, "optB88-vdW": {"outcomes": {"50 to 225 °C": "no growth of Ir, with solid IrO2 favoured", "250 to 375 °C": "self-limited growth", "400 to 650 °C": "etching"}, "°C": [100, 150, 200, 250, 300, 350, 400], "Ir in a cycle": [0.05, 0, 0, 1.7, 1.8, 1.6, -0.65], "Ir from the precursor alone, with no sink for its carbon": [0, 0, 0, 0, 0, 0, 0], "Ir from the precursor alone, if its residues can form solids, and its carbon graphite, with no barrier": [0, 0, 0, 0, 0.026, 3.2, 56], "still_changing_in_the_last_cycle": "100 °C", "earlier_cycles_that_did_grow_where_the_last_doesn't,_if_ten_or_more": {"125 °C": 15}, "where_the_layer_swings_from_cycle_to_cycle_so_that_the_last_ones'_mean_is_given": "250 °C", "C left in broken ligands by its first dose": [19, 22, 22, 22, 22, 21, 20], "at_225_°C_where_the_cycles_give_no_growth": {"left_on_each_nm2": {"O*": 13, "CCHCHCC*": 1.6, "CCHCHCCCHCHC*": 1.4, "CHCHCCCHCHC*": 0.5}, "most_limiting_step": "The face is still slowly filling with C, of which the doses remove less than they bring."}}, "RPBE": {"outcomes": {"50 to 650 °C": "etching"}, "°C": [100, 150, 200, 250, 300, 350, 400], "Ir in a cycle": [-20000, -13000000, -12000000, -10000000, -8800000, -7600000, -6500000], "Ir from the precursor alone, with no sink for its carbon": [0, 0, 0, 0, 0, 0, 0], "Ir from the precursor alone, if its residues can form solids, and its carbon graphite, with no barrier": [0, 0, 0, 0, 0, 0, 0], "C left in broken ligands by its first dose": [0, 0, 0, 0, 0, 0, 0.0069]}, "rev-vdW-DF2, if every adsorbate crowds every other": {"50 to 75 °C": "no growth of Ir, with solid IrO2 favoured", "100 to 225 °C": "no growth of Ir, with solid C favoured", "250 °C": "no growth of Ir, with solid IrO2 favoured", "275 °C": "no growth of Ir, with solid C favoured", "300 °C": "self-limited growth, with solid C favoured", "325 °C": "no growth of Ir", "350 to 650 °C": "etching"}}, "one_simulated_cycle": {"about": "Cycle 3 of rev-vdW-DF2's simulation at 300 °C, on each nm². Only the largest amounts are given.", "doses": [{"dose": "Ir(EtCp)(cod)", "gases_given_off_less_taken_up": {"H2O(g)": 7.5, "H2(g)": 3.5, "CO2(g)": 2.6, "Ir(EtCp)(cod)(g)": -1.7, "CO(g)": 0.7, "cyclo[C(CH2)CHCHCHCH](g)": 0.17}, "left_after_its_purge": {"CCHCHCCCHCHC*": 1.5, "CCHCHC*": 0.77, "cyclo[C(CH2)CHCHCHCH]*": 0.6, "CHCHCCH*": 0.12, "CCHCHCC*": 0.12}}, {"dose": "O2", "gases_given_off_less_taken_up": {"O2(g)": -31, "CO2(g)": 21, "H2O(g)": 6.1, "IrO3(g)": 0.015}, "left_after_its_purge": {"O*": 13}}]}, "simulated_window_up_to_400_°C": {"rev-vdW-DF2": "225 to 350 °C", "r²SCAN+rVV10": "275 to 400 °C", "optB88-vdW": "250 to 375 °C", "RPBE": "none", "agreement": "The functionals disagree on whether there is one.", "rev-vdW-DF2, if every adsorbate crowds every other": "none", "rev-vdW-DF2, if the steps whose tops weren't found have no barrier": "225 to 350 °C", "what the precursor's own deposition leaves of each window if its carbon can also become graphite with no barrier": {"rev-vdW-DF2": "225 to 300 °C", "r²SCAN+rVV10": "275 to 350 °C", "optB88-vdW": "250 to 300 °C"}, "caveat": "Within rev-vdW-DF2's window, a long dose of the precursor by itself favours solid C. It might go on decomposing on that solid, which the model can't show, so a real window may end far lower.", "solids_within_a_cycle": "At 300 °C rev-vdW-DF2 favours solid C after Ir(EtCp)(cod), by 0.56 eV an atom; and IrO2 after O2, by 0.42 eV an atom. The model keeps such atoms on top, for another dose to remove, so a real film may be less pure, or that solid."}}